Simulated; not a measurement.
{"step": "CCCHO* → CCCO* + H*", "face": "Rh(211)", "about": "Part of a network of reactions for the thermal atomic layer deposition of Rh on itself. The slab was cut from the crystal at rev-vdW-DF2's lattice (a = 3.811 Å), and is 8.4 Å thick, with its lowest 50% of atoms held. It has (111) terraces three atoms wide, between (100) steps. In rev-vdW-DF2's tests of this slab with Cl, CO and an adatom, a finer k-mesh than the energies' moved an energy of adsorption by up to 0.02 eV (1.3%), a wider cell (where the site was the same) by 0.006 eV (0.4%), and more held layers by 0.03 eV (1.7%), where the percentages are of those energies' mean size. The clean slab has no moment in rev-vdW-DF2, but r²SCAN+rVV10 has a magnetic state that is 2 meV an atom lower, which isn't used.", "method": "Plane-wave PAW DFT in our DFT code. rev-vdW-DF2 made the structures and vibrations, from starts that learned potentials proposed, and r²SCAN+rVV10, optB88-vdW and RPBE are single points on those structures. optB88-vdW is close kin to rev-vdW-DF2, so their agreement shows little, and RPBE has no dispersion, so it binds large fragments too weakly. A star marks what is adsorbed. Each fragment is alone in its cell on a clean face, where a film that grows is crowded and rough. Energies are electronic, with no zero-point energy unless they say so. The slab is Rh72, with its lowest 36 atoms held, in a cell of 1.07 nm² by 25 Å, with a dipole correction. Its k-mesh is 2×2 shifted for structures and 3×3 for energies, which are extrapolated from a Gaussian smearing of 0.2 eV. Each energy had a search for lower electronic states. rev-vdW-DF2's also tested for a magnet, and the other methods have spin only where it found one. Wavenumbers are with the slab held still, so by the reduced mass the stretch of a bond to one of its atoms is too low, by up to about half where that atom is much the lighter. Reactants and products are each at their lowest found, and apart, from runs that aren't among those timed here. Atoms count as bonded within 1.22 times the sum of their covalent radii plus 0.1 Å, and hollows of different stacking aren't told apart.", "search": "The learned potential PET-MAD began 18 scans and 40 guesses with the bonds half made, and refined the lowest, which it also tried at 24 other places. Another learned potential climbed from 32 copies of the lowest tops. DFT tried 3 of the lowest paths, and a lower one may exist. Moves between sites and conformers are taken to be faster than the step. One calculator jumped between all these structures, which is the likely cause of any warning on its trajectory's energy.", "known_errors": ["Against 15 barriers of small molecules on Ru, Rh, Ir and NiAl, derived from measurements (three are those of functionals that match molecular beams, one of them RPBE), the mean absolute error was 0.41 eV (46% of the mean size) in rev-vdW-DF2, 0.50 (55%) in r²SCAN+rVV10, 0.35 (39%) in optB88-vdW and 0.16 (18%) in RPBE. On average rev-vdW-DF2 put the 7 from the gas 0.56 eV (77%) too low, the 5 splittings on the surface 0.29 eV (31%) too low and the 3 recombinations 0.28 eV (22%) too high. In rev-vdW-DF2, 29 differences between them of over 0.2 eV (0.87 on average) were 58% off, and 86% had the right sign. So rev-vdW-DF2 missed our pass mark (0.2 eV and 25%, with differences under 50% off and 85% right in sign). RPBE met it. Trends between faces are barely tested. No measured case had a halogen, a precursor or a large ligand, or was on Mo or a silicide.", "A random 162 steps were searched again on PET-MAD alone, about three times as hard and from another seed. In rev-vdW-DF2 its top was over 0.1 eV lower (about 14% of a typical barrier) in 24, and that much higher in 11. Only 10 of the lower ones were converged saddles that lead to the products, and those were at most 0.5 eV lower.", "As a test of the program alone, VASP made r²SCAN+rVV10 single points on the same structures for 1099 steps of smaller fragments without spin. Its barriers differed from our DFT code's by a mean 0.004 eV (0.6% of their mean size), and by at most 0.03."], "outcome": "The top is a saddle that was converged on DFT's forces, with a negative curvature along its mode. DFT relaxations from its two sides gave the structures before and after it. Those could stop at 0.05 eV/Å, so either may be a shelf and no true minimum.", "top_above_the_reactants_eV": {"rev-vdW-DF2": 0.44, "r²SCAN+rVV10": 0.47, "optB88-vdW": 0.48, "RPBE": 0.18, "range": "0.30 eV, 76% of their mean size (0.04 eV without RPBE)"}, "reaction_energy_eV": {"rev-vdW-DF2": -0.41, "r²SCAN+rVV10": -0.44, "optB88-vdW": -0.38, "RPBE": -0.67, "range": "0.29 eV, 61% of their mean size (0.06 eV without RPBE)", "signs": "agree"}, "rates": {"about": "By transition-state theory, at kT/h over the highest in free energy of the top and the two sides, with no tunnelling, diffusion or count of equivalent paths. Where two fragments meet, a constant is per site, and is to be multiplied by both coverages. The adsorbate's atoms vibrate harmonically on a rigid slab, with imaginary modes and those under 50 cm⁻¹ raised to that, which understates the entropy of what is loosely bound.", "°C": [200, 300, 400], "forward": {"rev-vdW-DF2_zero_point_change_to_the_top_eV": -0.13, "rev-vdW-DF2_prefactor_over_the_top_at_300_°C_per_s": "1.2e+13", "log10_rate_constant_per_s": {"rev-vdW-DF2": [9.6, 10.3, 10.7], "r²SCAN+rVV10": [9.4, 10.1, 10.6], "optB88-vdW": [9.2, 9.9, 10.4], "RPBE": [12.5, 12.6, 12.8], "range": [3.3, 2.7, 2.4], "range_without_RPBE": [0.4, 0.4, 0.3]}}, "backward": {"rev-vdW-DF2_zero_point_change_to_the_top_eV": 0.0, "rev-vdW-DF2_prefactor_over_the_top_at_300_°C_per_s": "5.8e+12", "log10_rate_constant_per_s": {"rev-vdW-DF2": [3.6, 5.2, 6.4], "r²SCAN+rVV10": [3.0, 4.8, 6.0], "optB88-vdW": [3.5, 5.1, 6.3], "RPBE": [3.7, 5.3, 6.4], "range": [0.7, 0.5, 0.4], "range_without_RPBE": [0.6, 0.4, 0.4]}}}, "in_rev-vdW-DF2": {"apart": {"CCCHO*": "C to 4 Rh; C to 2 Rh; O to 1 Rh", "CCCO*": "C to 3 Rh; C to 2 Rh; C to 1 Rh", "H*": "H to 2 Rh"}, "along_the_path": {"before": {"eV_against_the_top_on_the_structures_mesh": -0.32, "parting_C3–H4_Å": 1.11, "bonded": "C to 3 Rh; C to 2 Rh"}, "top": {"eV_against_the_top_on_the_structures_mesh": 0.0, "parting_C3–H4_Å": 1.42, "bonded": "C to 3 Rh; C to 2 Rh; C to 1 Rh; H to 1 Rh"}, "after": {"eV_against_the_top_on_the_structures_mesh": -0.8, "parting_C3–H4_Å": 2.97, "bonded": "C to 3 Rh; C to 2 Rh; C to 1 Rh; H to 3 Rh"}}, "at_the_top": {"bonds_to_the_slab_Å": {"C1–Rh(s)": [1.99, 2.01, 2.04], "C2–Rh(s)": [2.05, 2.16], "C3–Rh(s)": [2.17], "H4–Rh(s)": [1.68]}, "own_bonds_Å": {"C1–C2": 1.41, "C2–C3": 1.44, "C3–O5": 1.2}, "bader_charge_e": -0.59, "bader_charges_e": {"C1": -0.3, "C2": -0.18, "C3": 0.95, "H4": -0.02, "O5": -1.03}, "work_function_eV": {"clean": 5.15, "with_it": 5.54}, "d_band_centre_of_the_bonded_atoms_when_clean_eV": -1.76, "largest_move_of_a_slab_atom_Å": 0.16, "wavenumbers_cm-1": "371i 64 159 245 356 383 411 488 554 642 751 909 1246 1760 1773", "structure_Å": "C1 0.00 0.00 0.06; C2 -0.73 -0.87 0.91; C3 -0.26 -1.73 1.96; H4 -0.84 -3.01 1.78; O5 0.29 -1.67 3.03; Rh(s) -1.22 0.65 -1.39; Rh(s) 0.93 -1.11 -1.37; Rh(s) 1.22 1.44 -0.56; Rh(s) -0.48 -2.87 0.14; Rh(s) -2.59 -1.08 0.08"}}, "run_times": ["a search for a fragment's poses with the learned potential PET-MAD (77 atoms): 587 s on 16 vCPUs (AMD EPYC).", "a search for a step's saddles with the learned potential PET-MAD (77 atoms): 566 s on 16 vCPUs (AMD EPYC).", "rev-vdW-DF2 search for a saddle and its ends in our DFT code, with the learned potential PET-MAD choosing the steps (77 atoms): 2,673 s on 16 vCPUs (Intel Xeon).", "rev-vdW-DF2 relaxation of a slab in our DFT code (72 atoms): 34 s on 16 vCPUs (AMD EPYC).", "rev-vdW-DF2 single point on a slab in our DFT code, with a search for lower electronic states, 3 runs (72 to 77 atoms): 25 to 509 s each on 16 vCPUs (AMD EPYC).", "r²SCAN+rVV10 single point on a slab in our DFT code, with a search for lower electronic states, 2 runs (72 to 77 atoms): 122 to 264 s each on 16 vCPUs (AMD EPYC, Intel Xeon).", "optB88-vdW single point on a slab in our DFT code, with a search for lower electronic states, 2 runs (72 to 77 atoms): 38 to 51 s each on 16 vCPUs (AMD EPYC).", "RPBE single point on a slab in our DFT code, with a search for lower electronic states, 2 runs (72 to 77 atoms): 29 to 66 s each on 16 vCPUs (AMD EPYC).", "searches for saddles and their ends with a learned potential, and not DFT (77 atoms): 35 s on one shared H100.", "rev-vdW-DF2 force constants of an adsorbate by finite differences in our DFT code (77 atoms): 502 s on 16 vCPUs (AMD EPYC)."]}